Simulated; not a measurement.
{"formula": "SrZnSb", "space_group": "C2/m", "property": "orbital make-up of the electronic states", "method": {"name": "r²SCAN+rVV10, with Löwdin's projections of the states", "program": "our DFT code", "known_error": "In our tests on 61 crystals, our DFT code and VASP agreed within 0.05 eV on a centre and 1 point on a share nine times in ten, but another choice of orbitals often changes a share by 10 to 60% of itself, and typically moves a centre by 0.1 eV, or by 0.3 for an early metal's d and 0.7 for a metal's p."}, "notes": ["Our DFT code projects the states on free atoms' orbitals, made orthogonal by Löwdin's method, and our own script averages over energy, so counts and shares are approximate.", "A shell's centre is the mean energy of the middle 80% of its filled states, over all its element's atoms, and its marks are the means around their 10% and 90% points. Its count includes its share of the bonds, so a formally empty shell has one too.", "In our tests against measurement (in arXiv:1505.05245 and arXiv:2007.11150), r²SCAN put the d states of Zn and Cd 1.6 to 3.2 eV too high.", "Energies are from the valence-band top, and states are counted down to −17 eV. A shell may have gaps between its marks, so its centre is a mean and needn't be a level. Weight in a distant band can pull a mark far out, and the centre too.", "The shares of the highest filled and the lowest empty state are means over any states that are degenerate with them. Those within 0.3 eV can differ, since a flatter band nearby can outweigh that state.", "The empty d shell of Sr is projected on for the shares, and not for the counts.", "The d shell of Sr is wide enough to take in part of the neighbours' states, so its weight in the filled states can be too high.", "These states are calculated without spin–orbit coupling, which would split Sb 5p.", "The remaining notes are on the crystal's structure and ground state.", "Without spin–orbit coupling, a narrow gap in r²SCAN+rVV10 of a compound of Sb, Te, Hg or Tl can be too wide as well as too narrow."], "caution": "Some of these results are doubtful; see the notes after them.", "structure": {"cell": {"a": 11.036, "b": 4.645, "c": 6.903, "beta": 99.2}, "sites": [["Sr", "4i", 0.122, 0, 0.2694], ["Zn", "4i", 0.3976, 0, 0.0644], ["Sb", "4i", 0.1731, 0, 0.7631]], "relaxed_in": "r²SCAN+rVV10", "starting_structure": "a calculated one from the Alexandria database"}, "values": {"filled_shells": {"Zn 3d": {"electrons_per_atom": 10.0, "centre_eV": -7.57, "lower_mark_eV": -7.8, "upper_mark_eV": -7.3}, "Sb 5s": {"electrons_per_atom": 1.8, "centre_eV": -9.4, "lower_mark_eV": -10.2, "upper_mark_eV": -5.9}, "Sb 5p": {"electrons_per_atom": 4.8, "centre_eV": -2.37, "lower_mark_eV": -4.6, "upper_mark_eV": -1.0}}, "shares_within_0.3_eV_of_the_valence_band_top_percent": {"Sb 5p": 57, "Sr 4d": 20, "Sb 5s": 1, "Zn 3d": 1, "the rest": 21}, "shares_within_0.3_eV_of_the_conduction_band_bottom_percent": {"Sr 4d": 47, "Sb 5p": 9, "Sb 5s": 4, "the rest": 40}, "shares_of_the_highest_filled_state_percent": {"Sb 5p": 64, "Sr 4d": 19, "Zn 3d": 1, "Sb 5s": 1, "the rest": 14}, "shares_of_the_lowest_empty_state_percent": {"Sr 4d": 36, "Sb 5s": 14, "Sb 5p": 2, "the rest": 47}}, "ground_state": {"method": "r²SCAN+rVV10", "program": "our DFT code", "energy_above_hull_meV_per_atom": 90, "magnetic_order": "none"}, "notes_on_the_results": {"notes": ["The rest of the states lies in shells that aren't named, such as most elements' outer s, or in no orbital, as between the atoms. At the conduction-band bottom it is so large that the named shells are a poor description. Most metals' empty p shells aren't projected on, so their neighbours' counts and shares take in part of that weight."]}, "run_times": {"this_property": ["Our DFT code, r²SCAN+rVV10 single point with density of states, 2 runs (6 atoms, 245 k-points, 1,352-point k-mesh for the density of states): 22 to 23 s each on 16 vCPUs (AMD EPYC).", "Of these, the runs added for the analysis of the shells (methods run: r²SCAN+rVV10) used 6.1 vCPU-minutes.", "Of these, the runs added for the analysis of the band edges (methods run: r²SCAN+rVV10) used 5.9 vCPU-minutes.", "A calculation may also rest on runs that weren't added for it."]}}